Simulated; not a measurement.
{"formula": "BaCa3Rh", "space_group": "Pm-3m", "property": "magnetic ground state among collinear orders", "method": {"name": "r²SCAN", "program": "dft", "known_error": "On metals with no moment on V to Ni or in an f shell in our tests, it told rightly whether a magnet has a net moment or is an antiferromagnet in 4 of 7, gave moments to 7 of 18 that have no magnetic order, and made weak magnets' moments several times too large. Its competing phases and elements may have used any of our builds. Put on one zero, their energies agreed within 0.13 meV per atom in nine of ten, but about one magnetic run in fifty ended in another state."}, "notes": ["The moments are spins alone, and a site's is that within a sphere whose radius is about 0.4 of its atom's shortest bond.", "r²SCAN can give a metal moments that are too large, or that the real one lacks, and can choose the wrong order."], "caution": "Some of these results are doubtful; see the notes after them.", "values": {"magnetic_order": "antiferromagnetic", "kind_of_order_is_decided_in_this_method": true, "net_moment_μB_per_formula_unit": 0.0, "site_moments_μB": {"Ba": [0.18, -0.18], "Rh": [0.18, -0.18, 0.0]}}, "structure": {"cell": {"a": 5.694}, "sites": [["Ba", "1a", 0, 0, 0], ["Ca", "3c", 0, 0.5, 0.5], ["Rh", "1b", 0.5, 0.5, 0.5]], "relaxed_in": "r²SCAN", "starting_structure": "a calculated one from the Alexandria database"}, "ground_state": {"method": "r²SCAN", "program": "dft", "energy_above_hull_meV_per_atom": 20}, "notes_on_the_results": {"notes": ["By their coarse meshes of k-points, the list's energies can be several meV off.", "Spins are parallel out to 8.05 Å, and opposed in 1/3 of the Rh–Rh pairs at 11.39 Å and in half at 12.73 Å. The spins form alternating (100) layers, 11.4 Å apart.", "This is the lowest state found from six collinear starts. The list's distances and energies, per magnetic atom, are from rougher runs with fewer k-points, on the structure relaxed from parallel spins. With the two compared states relaxed and with the full k-points, this state lies 11.6 meV per magnetic atom below parallel spins. The atoms that count as magnetic here are half of the Rh.", "In its magnetic order, a distortion shifts atoms by up to 0.03 Å, which is averaged out in the structure that is given."]}}